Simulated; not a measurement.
{"series": "Ions by the loss of PhEt from Ru(PhEt)L (L neutral), in the gas", "what_changes": "the ligand L", "about": "These values are gathered from the members' own records, and the series may have further members that aren't given here. A pair of members is compared in the methods that have both. The methods disagree on it if two put it in opposite orders, each by more than any stated margin, and it's otherwise too close to tell if one is within that margin. Signs are counted likewise. A percentage is null where the mean size is within the margin. Agreement between methods doesn't show that they're right.", "quantities": [{"quantity": "the threshold at 0 K of dissociative ionisation, in eV", "methods_and_checks": ["A threshold is the least energy that an electron has to bring for the parts at rest, with no barrier or resonance calculated, and a negative one means that the step gives out energy. Single points in PySCF, in a triple-zeta basis with diffuse functions (quadruple zeta for CCSD(T)), on ωB97X-D3(BJ) structures, with a shared spin–orbit shift and, unless the value is vertical, zero-point energy. A member may never have been made. Each ion has the lowest form that any start reached. Other isomers weren't searched for, and may lie lower. The check that follows covers only the members that are marked as within it. On 16 measured thresholds of dissociative ionisation (of halomethanes, three hydrides and three carbonyls), ωB97M-V is off by a mean of 0.25 eV (2.1%), which passes the limit of 3% that was set beforehand, as do its trends."], "members": [{"member": "e⁻ + Ru(PhEt)(cod) → Ru(cod)⁺ + PhEt + 2 e⁻ (L = cod, 1,5-cyclooctadiene)", "ωB97M-V": 8.72, "PBE0-D3(BJ)": 8.56, "r²SCAN-D4": 8.63, "B2GP-PLYP-D3(BJ)": 9.31}, {"member": "e⁻ + Ru(PhEt)(chd) → Ru(chd)⁺ + PhEt + 2 e⁻ (L = chd, 1,3-cyclohexadiene)", "ωB97M-V": 9.22, "PBE0-D3(BJ)": 9.18, "r²SCAN-D4": 9.27, "B2GP-PLYP-D3(BJ)": 9.84}, {"member": "e⁻ + Ru(PhEt)(C4H6) → Ru(C4H6)⁺ + PhEt + 2 e⁻ (L = C4H6, butadiene)", "ωB97M-V": 9.38, "PBE0-D3(BJ)": 9.38, "r²SCAN-D4": 9.48, "B2GP-PLYP-D3(BJ)": 9.99}, {"member": "e⁻ + Ru(PhEt)(dmbd) → Ru(dmbd)⁺ + PhEt + 2 e⁻ (L = dmbd, 2,3-dimethylbutadiene)", "ωB97M-V": 9.15, "PBE0-D3(BJ)": 9.09, "r²SCAN-D4": 9.18, "B2GP-PLYP-D3(BJ)": 9.75}], "agreement": {"margin": 0.05, "all methods": {"on_each_member's_sign": {"agree": 4, "disagree": 0}, "on_each_pair's_order": {"agree": 6, "disagree": 0}}, "PBE0-D3(BJ) against ωB97M-V": {"on_each_member's_sign": {"agree": 4, "disagree": 0}, "on_each_pair's_order": {"agree": 6, "disagree": 0}, "mean_difference": -0.065, "mean_absolute_difference_as_percent_of_the_mean_size": 0.7, "mean_absolute_difference_in_changes_between_members_as_percent_of_their_mean_size": 24.4}, "r²SCAN-D4 against ωB97M-V": {"on_each_member's_sign": {"agree": 4, "disagree": 0}, "on_each_pair's_order": {"agree": 6, "disagree": 0}, "mean_difference": 0.0225, "mean_absolute_difference_as_percent_of_the_mean_size": 0.7, "mean_absolute_difference_in_changes_between_members_as_percent_of_their_mean_size": 28.8}, "B2GP-PLYP-D3(BJ) against ωB97M-V": {"on_each_member's_sign": {"agree": 4, "disagree": 0}, "on_each_pair's_order": {"agree": 6, "disagree": 0}, "mean_difference": 0.605, "mean_absolute_difference_as_percent_of_the_mean_size": 6.6, "mean_absolute_difference_in_changes_between_members_as_percent_of_their_mean_size": 4.9}}}, {"quantity": "the threshold at 0 K of dissociative attachment, with the electron on what remains, in eV", "methods_and_checks": ["A threshold is the least energy that an electron has to bring for the parts at rest, with no barrier or resonance calculated, and a negative one means that the step gives out energy. Single points in PySCF, in a triple-zeta basis with diffuse functions (quadruple zeta for CCSD(T)), on ωB97X-D3(BJ) structures, with a shared spin–orbit shift and, unless the value is vertical, zero-point energy. A member may never have been made. Each ion has the lowest form that any start reached. Other isomers weren't searched for, and may lie lower. Thresholds of attachment aren't checked against measurements."], "members": [{"member": "e⁻ + Ru(PhEt)(cod) → Ru(cod)⁻ + PhEt (L = cod, 1,5-cyclooctadiene)", "ωB97M-V": 2.62, "PBE0-D3(BJ)": 2.37, "r²SCAN-D4": 2.36, "B2GP-PLYP-D3(BJ)": 2.86}, {"member": "e⁻ + Ru(PhEt)(chd) → Ru(chd)⁻ + PhEt (L = chd, 1,3-cyclohexadiene)", "ωB97M-V": 2.88, "PBE0-D3(BJ)": 2.74, "r²SCAN-D4": 2.72, "B2GP-PLYP-D3(BJ)": 3.25}, {"member": "e⁻ + Ru(PhEt)(C4H6) → Ru(C4H6)⁻ + PhEt (L = C4H6, butadiene)", "ωB97M-V": 2.83, "PBE0-D3(BJ)": 2.7, "r²SCAN-D4": 2.71, "B2GP-PLYP-D3(BJ)": 3.21}, {"member": "e⁻ + Ru(PhEt)(dmbd) → Ru(dmbd)⁻ + PhEt (L = dmbd, 2,3-dimethylbutadiene)", "ωB97M-V": 2.88, "PBE0-D3(BJ)": 2.73, "r²SCAN-D4": 2.72, "B2GP-PLYP-D3(BJ)": 3.25}], "agreement": {"margin": 0.05, "all methods": {"on_each_member's_sign": {"agree": 4, "disagree": 0}, "on_each_pair's_order": {"agree": 3, "disagree": 0, "too_close_to_tell": 3}}, "PBE0-D3(BJ) against ωB97M-V": {"on_each_member's_sign": {"agree": 4, "disagree": 0}, "on_each_pair's_order": {"agree": 3, "disagree": 0, "too_close_to_tell": 3}, "mean_difference": -0.167, "mean_absolute_difference_as_percent_of_the_mean_size": 6.0, "mean_absolute_difference_in_changes_between_members_as_percent_of_their_mean_size": 44.6}, "r²SCAN-D4 against ωB97M-V": {"on_each_member's_sign": {"agree": 4, "disagree": 0}, "on_each_pair's_order": {"agree": 3, "disagree": 0, "too_close_to_tell": 3}, "mean_difference": -0.175, "mean_absolute_difference_as_percent_of_the_mean_size": 6.2, "mean_absolute_difference_in_changes_between_members_as_percent_of_their_mean_size": 50.6}, "B2GP-PLYP-D3(BJ) against ωB97M-V": {"on_each_member's_sign": {"agree": 4, "disagree": 0}, "on_each_pair's_order": {"agree": 3, "disagree": 0, "too_close_to_tell": 3}, "mean_difference": 0.34, "mean_absolute_difference_as_percent_of_the_mean_size": 12.1, "mean_absolute_difference_in_changes_between_members_as_percent_of_their_mean_size": 50.6}}}]}